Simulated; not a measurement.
{"formula": "RbLiPaBr6", "space_group": "P-31c", "property": "effective masses", "method": {"name": "r²SCAN+rVV10 without spin–orbit coupling or phonons, as the bare bands' conductivity masses, averaged over each edge's carriers at 300 K", "program": "The DFT code and BoltzTraP2 26.3.1"}, "notes": ["A carrier's mass is the harmonic mean over directions.", "The distance to the next band is the least at one k-point, among the states within 0.1 eV of the edge.", "A density-of-states mass is that of one band with both spins which would hold as many carriers.", "The moments are held in their order, which a real crystal may have lost at 300 K. Another order, even of nearly the same energy, can halve or double a heavy mass.", "Values are capped at 50 mₑ. A heavier mass is only rough, and the interpolation's noise can make it far too light.", "In reality an actinide's 5f bands are much changed by spin–orbit coupling and by correlation, which are left out, so the figures for any edge that is made of them are only a rough guide.", "The remaining notes are on the crystal's structure and ground state.", "Few compounds of Pa have been made, so a missing competing phase is likelier than usual.", "A partly filled 5f shell has several states in r²SCAN, and a calculation can end in one that is up to 0.1 eV per atom above the lowest, with another gap and another ranking of the magnetic orders.", "r²SCAN puts the filled 5f levels of protactinium too high and the empty ones too low, so the real gap may be much wider than r²SCAN's, as it was by 1.5 to 2 eV in our tests of three dioxides.", "With spin–orbit coupling a gap in r²SCAN+rVV10 is usually too narrow, so it needn't be nearer the real one than the gap without.", "r²SCAN+rVV10 can choose the wrong magnetic order, or give one to a crystal that really has none."], "caution": "Some of these results are doubtful; see the notes after them.", "values": {"electron_mass_mₑ": "over 50", "electron_masses_by_direction_mₑ": {"in the ab plane": "over 50", "along c": "over 50"}, "electron_density_of_states_mass_mₑ": 20, "effective_density_of_conduction_states_at_300_K_per_cm3": 2.2e+21, "conduction_bottom_at": "Γ", "distance_to_the_next_conduction_band_of_its_spin_eV": 0.0, "distance_to_the_conduction_bottom_of_the_other_spin_eV": 0.41, "hole_mass_mₑ": "over 50", "hole_masses_by_direction_mₑ": {"in the ab plane": "over 50", "along c": "over 50"}, "hole_density_of_states_mass_mₑ": 24, "effective_density_of_valence_states_at_300_K_per_cm3": 2.9e+21, "valence_top_at": "M", "distance_to_the_next_valence_band_of_its_spin_eV": 0.0, "distance_to_the_valence_top_of_the_other_spin_eV": 2.44}, "structure": {"cell": {"a": 7.138, "c": 14.822}, "sites": [["Rb", "2b", 0, 0, 0], ["Li", "2c", "1/3", "2/3", 0.25], ["Pa", "2d", "2/3", "1/3", 0.25], ["Br", "12i", 0.0061, 0.3712, 0.1415]], "relaxed_in": "r²SCAN+rVV10", "starting_structure": "a calculated one from the Alexandria database"}, "ground_state": {"method": "r²SCAN+rVV10", "program": "dft", "energy_above_hull_meV_per_atom": 28, "magnetic_order": "ferromagnetic", "kind_of_order_is_decided_in_this_method": false}, "notes_on_the_results": {"notes": ["Electrons, whose edge lies at Γ: 59 mₑ in the ab plane and 110 along c, with a harmonic mean of 69. Their density-of-states mass, that of one band with both spins which would hold as many carriers as all their valleys do, is 19.6 mₑ. At the edge's own wavevector, the next band of its spin lies 0.06 eV higher. Among the states within 0.1 eV of the edge, that vertical distance falls to zero. The other spin's edge lies about 0.41 eV higher.", "The valence band comes within 0.02 eV of its top at Γ too.", "Holes, whose edge lies at M: 8700 mₑ in the ab plane and 13000 along c, with a harmonic mean of 9800. Their band comes within 0.02 eV of that edge at Γ, where the gap counts as direct. Their density-of-states mass, that of one band with both spins which would hold as many carriers as all their valleys do, is 23.7 mₑ. Two bands of one spin meet at the edge, to within 5 meV. The other spin's edge lies about 2.44 eV lower.", "HSE06 puts the conduction bottom at M, so the electrons' masses may differ from these.", "The gap of these bands, 1.26 eV, is well under HSE06's, 3.38, so their edges may be other states than the real ones, or have other shapes.", "The interpolation failed our checks on a uniform k-mesh of 108 points, so these masses are from one of 256, with any finer points near the band edges.", "A check of the slopes at some points suggests that the interpolation makes the electrons about 12% too heavy.", "The remaining notes are on the crystal's structure and ground state.", "The ground state's moments on protactinium are the spins alone, without the orbital moments that spin–orbit coupling brings. The real moments on protactinium, and their order, may be quite different, or they may vanish.", "The magnetic order is undecided, since the lowest states are too close to rank with confidence. The spins lie 7.1 Å or more apart and hardly couple, so they would be paramagnetic at all but the lowest temperatures."], "on_the_method": {"known_error": "We have no test on magnets or on bands as narrow as its electrons' and holes', whose masses depend strongly on the functional, and whose real carriers often hop as small polarons."}}, "run_times": {"this_property": ["r²SCAN+rVV10 single point with band energies, 9 runs (18 atoms, 75 k-points, spin-polarised): from 10 s (bands at 17 k-points) to 2.2 min (bands at 320 k-points) on 16 vCPUs, summing to 9.3 min.", "BoltzTraP2, band interpolation and Boltzmann transport, 2 runs (18 atoms, 20 bands): 4 s (17 irreducible k-points) and 5 s (94 irreducible k-points) on 4 vCPUs (AMD EPYC).", "Together these used 2.5 vCPU-hours."]}}